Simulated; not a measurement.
{"formula": "Ti2Pt2SnSi", "space_group": "Pm", "property": "point defect", "of": {"defect": "B on Si's site", "site": ["Si", "1a", 0.2455, 0, 0.243]}, "method": {"name": "HSE06 supercell at one k-point, with the atoms held where r²SCAN left them after a search in PBEsol, and corrected for its size", "program": "VASP 6.6.1, with our DFT code for the band gap and the permittivities, and pydefect 0.10.1 for the correction"}, "notes": ["Only the nearest neighbours are listed, so longer bonds may be left out.", "The remaining notes are on the crystal's structure and ground state.", "In an intermetallic compound, boride, carbide or silicide of a transition metal, the gap in r²SCAN can be too wide as well as too narrow.", "With spin–orbit coupling a gap in r²SCAN is usually too narrow, so it needn't be nearer the real one than the gap without."], "caution": "Some of these results are doubtful; see the notes after them.", "structure": {"cell": {"a": 10.441, "b": 4.257, "c": 10.469, "beta": 109.44}, "sites": [["Ti", "1a", 0, 0, 0], ["Ti", "1a", 0.2426, 0, 0.7536], ["Ti", "1a", 0.4903, 0, 0.4848], ["Ti", "1a", 0.751, 0, 0.2467], ["Ti", "1b", 0.1201, 0.5, 0.3632], ["Ti", "1b", 0.3687, 0.5, 0.1199], ["Ti", "1b", 0.627, 0.5, 0.8765], ["Ti", "1b", 0.8658, 0.5, 0.6202], ["Pt", "1a", 0.239, 0, 0.9987], ["Pt", "1a", 0.4962, 0, 0.7466], ["Pt", "1a", 0.7326, 0, 0.4838], ["Pt", "1a", 0.9999, 0, 0.2391], ["Pt", "1b", 0.1178, 0.5, 0.6361], ["Pt", "1b", 0.3673, 0.5, 0.357], ["Pt", "1b", 0.635, 0.5, 0.1321], ["Pt", "1b", 0.882, 0.5, 0.8826], ["Sn", "1a", 0.4977, 0, -0.0001], ["Sn", "1a", 0.7478, 0, 0.7452], ["Sn", "1a", 0.9951, 0, 0.4955], ["Sn", "1b", 0.3669, 0.5, 0.6165], ["Si", "1a", 0.2455, 0, 0.243], ["Si", "1b", 0.1203, 0.5, 0.8757], ["Si", "1b", 0.619, 0.5, 0.3671], ["Si", "1b", 0.875, 0.5, 0.1223]], "relaxed_in": "r²SCAN", "starting_structure": "a calculated one from the Open Quantum Materials Database"}, "values": {"host_band_gap_eV": 1.43, "stable_charges": [1, 0, -1], "transition_levels": [{"charges": "+1/0", "above_valence_band_eV": 0.12, "below_conduction_band_eV": 1.32}, {"charges": "0/-1", "above_valence_band_eV": 0.13, "below_conduction_band_eV": 1.3}]}, "ground_state": {"method": "r²SCAN", "program": "our DFT code", "energy_above_hull_meV_per_atom": 27, "magnetic_order": "none"}, "notes_on_the_results": {"notes": ["Charges from +1 to −1 were calculated, in a supercell of 72 atoms whose images lie 10.4 Å apart. There, at one mean-value k-point, away from Γ, VASP relaxed eleven defect structures with PBEsol, and then, with r²SCAN, the best at each charge that the defect held. A relaxation stops, often at its first step in the second functional, once it is predicted to gain under 4 meV more in the first or 8 meV in the second, and that gain is counted. One that runs out of steps may have up to 50 meV left. The size correction (after Kumagai and Oba) uses a static permittivity of 23. Of three sites it is on the one that is lowest at a charge of −1, by 0.10 and 0.14 eV in PBEsol. Its other charges were started only there, and on another site its levels may differ. Of the four sites that Si has, only three were calculated.", "VASP then ran HSE06 on three of the defect's structures and on the perfect cell, with the atoms held. Those are the states that were stable in r²SCAN or might become so, and the hybrid hasn't tested any other charge. The valence-band top is the perfect cell's highest level, moved by r²SCAN's step from its k-point to the true top, and the gap of 1.4 eV is HSE06's by our DFT code. These values leave out spin–orbit coupling, which narrows the ground state's gap by 0.12 eV.", "As the Fermi level rises through the gap, the defect's charge goes from +1 to 0, then −1. (+1/0) lies 0.12 eV above the valence-band top and 1.32 eV below the conduction-band bottom. (0/−1) lies 0.13 eV above the valence-band top and 1.30 eV below the conduction-band bottom.", "Counting from the valence-band top, the study from r²SCAN's energies, in the same gap, has (+1/0) at 0.12 eV; (0/−1) at 0.15 eV.", "At a charge of −1, it has 4 Pt at 2.46 to 2.55 Å and 6 Ti at 2.88 to 2.94 Å, where Si had 4 Pt at 2.54 to 2.56 Å and 6 Ti at 2.94 to 2.99 Å. At a charge of 0, with one unpaired electron and 71% of the atoms' spin on four Ti, it has 3 Pt at 2.35 to 2.39 Å and 3 Ti at 2.68 to 2.73 Å, where Si had 4 Pt at 2.54 to 2.56 Å and 6 Ti at 2.94 to 2.99 Å (of which 3 Ti are now 3.20 to 3.27 Å away and 1 Pt is now 3.04 Å away), and lies 0.4 Å off the site. At a charge of +1, it has 3 Pt at 2.29 to 2.33 Å and 3 Ti at 2.63 to 2.67 Å, where Si had 4 Pt at 2.54 to 2.56 Å and 6 Ti at 2.94 to 2.99 Å (of which 3 Ti are now 3.36 to 3.44 Å away and 1 Pt is now 3.21 Å away), and lies 0.6 Å off the site.", "The charge 0 is stable by only 0.01 eV, which is within this method's error, so it may not be stable at all.", "The remaining notes are on the crystal's structure and ground state.", "The ground state's band edges weren't searched for again with spin–orbit coupling, so its gap with that may be too wide."], "on_the_method": {"known_error": "Only two deep acceptors' levels were checked, which were 0.06 and 0.13 eV deeper than measured."}}, "run_times": {"this_property": ["Our DFT code, r²SCAN single point (24 atoms, 24 k-points): 27 s on 4 vCPUs (AMD EPYC).", "Our DFT code, HSE06 single point with band energies (24 atoms, 48 k-points, bands at 1 k-point): 5.6 min on 32 vCPUs (Intel Xeon).", "Our DFT code, r²SCAN single point with band energies (24 atoms, 48 k-points, bands at 4 k-points): 14 s on 16 vCPUs (AMD EPYC).", "Our DFT code, r²SCAN DFPT Γ-point phonons, permittivity and Born charges with their ground state (24 atoms, 60 k-points, further k-points of its own for the field's response): 6.5 min on 16 vCPUs (AMD EPYC).", "pydefect, finite-size charge corrections, 12 runs: 2 to 3 s each on 4 vCPUs (AMD EPYC), summing to 25 s.", "Its runs, timed or not, include those on the perfect crystal, and the semilocal search for the defect's structures."]}}